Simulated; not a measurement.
{"formula": "Mg(NO3)2", "space_group": "Pa-3", "property": "Seebeck coefficient against doping and temperature", "of": {"carriers": "holes"}, "method": {"name": "Boltzmann equation at a constant relaxation time, on HSE06's bands with spin–orbit coupling, as our own script fitted them to its levels and r²SCAN's", "program": "The DFT code and BoltzTraP2 26.3.1", "known_error": "In our only tests with gaps over 1 eV in r²SCAN, on three oxides and TiCoSb, whose gaps reach 2.2 eV, it fell short of all 14 measured coefficients, typically by a third."}, "notes": ["BoltzTraP2 interpolated the bands from 11 k-points that symmetry leaves distinct, and misses further points near the edges by about 3 meV.", "Each mass is that of one parabolic band with as many holes and the same conductivity or Seebeck coefficient.", "While one sign of carrier conducts, the coefficient depends on how the relaxation time changes with energy, and not on its length. The second set of values has scattering in proportion to the density of states, which in doped crystals missed measurements by more, nearly always falling short, and sometimes had the wrong sign.", "Doping only moves the Fermi level in the static crystal's bands, which is crude at 10²¹ per cm³. Phonon drag and polarons are left out, and whether the crystal can be so doped or so heated isn't calculated.", "The remaining notes are on the crystal's structure and ground state.", "The gap in r²SCAN is typically 20 to 30% too narrow, by our tests."], "caution": "Some of these results are doubtful; see the notes after them.", "structure": {"cell": {"a": 7.552}, "sites": [["Mg", "4a", 0, 0, 0], ["N", "8c", 0.3227, 0.3227, 0.3227], ["O", "24d", 0.0617, 0.705, 0.3243]], "relaxed_in": "r²SCAN", "starting_structure": "a calculated one from the Materials Project"}, "values": {"net_doping_per_cm3": [1e+18, 1e+19, 1e+20, 1e+21], "seebeck_coefficient_microvolt_per_K": {"300 K": [904, 706, 507, 307], "600 K": [956, 758, 560, 361], "900 K": [969, 771, 572, 373]}, "seebeck_coefficient_with_scattering_by_density_of_states_microvolt_per_K": {"300 K": [956, 759, 560, 361], "600 K": [1027, 830, 632, 433], "900 K": [1044, 846, 648, 448]}, "conductivity_over_relaxation_time_1e18_per_ohm_m_s": {"300 K": [0.00046, 0.0046, 0.046, 0.45], "600 K": [0.00046, 0.0046, 0.046, 0.46], "900 K": [0.00048, 0.0048, 0.048, 0.48]}, "fermi_level_below_the_valence_band_top_eV": {"300 K": [-0.24, -0.18, -0.12, -0.05], "600 K": [-0.49, -0.37, -0.25, -0.13], "900 K": [-0.75, -0.57, -0.39, -0.21]}, "conductivity_mass_in_electron_masses": {"300 K": [62, 62, 62, 62], "600 K": [62, 62, 62, 62], "900 K": [58, 58, 58, 58]}, "seebeck_mass_in_electron_masses": {"300 K": [24, 24, 24, 23], "600 K": [18, 18, 18, 18], "900 K": [13, 13, 13, 13]}, "highest_power_factor_over_relaxation_time_1e10_W_per_m_K2_s": {"300 K": 4.3, "600 K": 5.9, "900 K": 6.7}, "doping_at_that_power_factor_per_cm3": {"300 K": 1e+21, "600 K": 1e+21, "900 K": 1e+21}, "seebeck_coefficient_at_that_power_factor_microvolt_per_K": {"300 K": 307, "600 K": 361, "900 K": 373}, "gap_of_these_bands_eV": 5.95}, "ground_state": {"method": "r²SCAN", "program": "dft", "energy_above_hull_meV_per_atom": 0, "magnetic_order": "none"}, "notes_on_the_results": {"notes": ["The holes are so heavy that they may hop rather than move in bands, which the calculation assumes.", "The bands are r²SCAN's, corrected by a fit to HSE06's own levels at 14 k-points. Near the edges the fit misses a point that is left out of it by about 1 meV, on average.", "The bands have a gap of 5.95 eV, against a gap of 4.42 eV in r²SCAN with spin–orbit coupling.", "Within 0.3 eV of their top, the valence bands have maxima at X (one valley, shared by 2 bands), at Γ (one valley, 0.01 eV lower), at M (3 valleys, 0.03 eV lower), at X (one valley, 0.08 eV lower) and further off at other points. Valleys with a barrier of under 15 meV between them count as one.", "The highest power factor is sought among the dopings of 10¹⁷ to 10²¹ per cm³ that give the coefficient the carriers' own sign, and leave the Fermi level within 0.5 eV of the gap. At 300, 600 and 900 K it is still rising at one of those limits.", "The remaining notes are on the crystal's structure and ground state.", "An estimate puts this formula's other structure higher. It rests on a stored DFT result in the DFT code's r²SCAN+rVV10, shifted by a fit to the scale of the DFT code's r²SCAN. Only the shift depends on a structure that a learned potential relaxed."]}, "run_times": {"this_property": ["r²SCAN+SOC single point with band energies, 3 runs (36 atoms, 3×3×3 k-mesh): from 14 s (bands at 4 k-points) to 31 s (bands at 32 k-points) on 16 vCPUs, summing to 68 s.", "Gaussian-process model of a hybrid's correction to the bands, 3 runs: 1 s each on 4 vCPUs (AMD EPYC), summing to 3 s.", "HSE06+SOC single point with band energies, 2 runs (36 atoms, 3×3×3 k-mesh, bands at 5 k-points, light settings): 1.8 to 2.6 min each on 16 vCPUs.", "BoltzTraP2, band interpolation and Boltzmann transport (36 atoms, 32 bands, 11 irreducible k-points): 6 s on 4 vCPUs (AMD EPYC).", "BoltzTraP2, band interpolation and search for valleys (36 atoms, 32 bands, 11 irreducible k-points): 2 s on 4 vCPUs (AMD EPYC).", "Together these used 89 vCPU-minutes."]}}